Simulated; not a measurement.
{"formula": "CsNbB2O6", "space_group": "Pmn2_1", "property": "the gap in a hybrid that is tuned to an exact condition in this crystal", "method": {"name": "an optimally tuned hybrid, starting from the crystal as relaxed in r²SCAN", "program": "Our DFT code; Quantum ESPRESSO 7.5 and the patched development version 8.0dev_s227 for the tuning; Wannier90 4.0.3", "run_in": "an optimally tuned hybrid with spin–orbit coupling", "in_general": "It is a PBE-based variant of Wing et al.'s hybrid (arXiv:2012.03278). Exact exchange has a share 1/ε∞ at long range. At short range it is tuned until removing an electron from a valence Wannier function costs its level's depth. Elements beyond Ni bring spin–orbit coupling. On 16 simple solids' measured cells, ours missed measured gaps by 0.13 eV on average, 0.4 at worst, allowing for omitted zero-point motion. Quantum ESPRESSO gives the energies, Wannier90 the function, pydefect the images' term and our DFT code the bands. Our own scripts find the share and the function's level and spread, and take spin–orbit coupling and off-mesh edges from a simpler hybrid.", "caveats": ["With r²SCAN's permittivity in place of a hybrid's, this version's gaps lay 0.1 eV under the published method's on average in 16 solids, and 0.3 eV under at most."]}, "notes": ["The crystal as relaxed in r²SCAN was calculated, with no atom moved, in a hybrid based on PBE whose share of exact exchange changes smoothly with the distance between electrons, from one value to another, and is half-way at 1.3 Å. That distance, set by a range parameter of 0.2 per bohr, is held fixed. Quantum ESPRESSO and Wannier90 tuned the share, and our DFT code gave the bands."], "structure": {"cell": {"a": 7.579, "b": 3.996, "c": 9.766}, "sites": [["Cs", "2a", 0, 0.0305, 0], ["Nb", "2a", 0, 0.3859, 0.3897], ["B", "4b", 0.1632, 0.5111, 0.678], ["O", "2a", 0, 0.5346, 0.7439], ["O", "2a", 0, 0.937, 0.3889], ["O", "4b", 0.1765, 0.4408, 0.5429], ["O", "4b", 0.191, 0.4346, 0.2551]], "relaxed_in": "r²SCAN", "starting_structure": "a measured one from the Crystallography Open Database"}, "values": {"band_gap_by_the_optimally_tuned_hybrid_in_eV": 5.76, "excess_of_the_least_direct_gap_over_the_band_gap_by_the_optimally_tuned_hybrid_in_eV": 0.26, "tuned_share_of_exact_exchange_at_short_range_in_%": 22.6, "spread_of_the_Wannier_function_that_it's_tuned_on_in_Å²": 1.13}, "notes_on_the_results": {"notes": ["At long range the share is 30.9%, the inverse of the electronic permittivity, which by perturbation theory in r²SCAN is 3.23, the mean of the principal values 3.09, 3.25 and 3.36.", "The share at short range was tuned on a Wannier function of the topmost isolated valence bands (20 per formula unit). Of the functions nearest to O, which make up 100% of the levels near the valence top, it had the highest mean level in a first trial. Its centre is at O, and its spread is 1.13 Å².", "In exact theory, taking an electron out of the highest filled level costs just that level's depth. A solid's bands are too spread out to show whether a hybrid obeys this, so it is asked of the function. In a cell of 60 atoms, with 0.66 eV added for the hole's periodic images, taking the electron out cost 0.02 eV more than the depth at a share of 22%, and 0.37 eV less than the depth at a share of 32%. A straight line through those gives the tuned share, 22.6%. An error of a tenth in the images' term would move that by 1.7 points.", "Band gap in the tuned hybrid, with spin–orbit coupling: 5.76 eV, indirect, from the zone-boundary point k = (0, 0.5, 0) to Γ. The least direct gap is 6.01 eV, at Γ. Without the coupling the band gap is the same. Here k is in the reciprocal axes of the conventional cell."]}, "run_times": {"this_calculation": ["Our DFT code, r²SCAN DFPT permittivity and Born charges with their ground state (20 atoms, 36 k-points, further k-points of its own for the field's response): 16 s on 16 vCPUs (AMD EPYC).", "pydefect, image-charge correction: 2 s on 4 vCPUs (AMD EPYC).", "Our DFT code, PBE-based global hybrid single point with band energies (20 atoms, 20 k-points, bands at 7 k-points): 98 s on 16 vCPUs (Intel Xeon).", "Our DFT code, range-separated hybrid single point (20 atoms, 20 k-points): 40 s on 16 vCPUs (Intel Xeon).", "Our DFT code, r²SCAN+SOC single point with band energies (20 atoms, 24 k-points, with a search for the band edges over many further k-points): 26 s on 16 vCPUs (AMD EPYC).", "Our DFT code, PBE-based global hybrid+SOC single point with band energies (20 atoms, 20 k-points, bands at 1 k-point): 7.8 min on 16 vCPUs (Intel Xeon)."]}}